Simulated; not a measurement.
{"formula": "CeOs4P12", "space_group": "Im-3", "property": "band gap and magnetic moments under pressure", "method": {"name": "r²SCAN, from cells of slightly less and more volume with the shape and atoms relaxed, at 0 K", "program": "dft", "known_error": "In our tests of r²SCAN on nine mostly stiff crystals without moments, the gap's dE/d ln V was on average 1.0 eV from the measured one and its dE/dP 7 meV per GPa, though a soft crystal's error per GPa can be many times that, and those tests say nothing of a magnet's slopes."}, "notes": ["The slopes leave out spin–orbit coupling, which can change them.", "The remaining notes are on the crystal's structure and ground state.", "r²SCAN leaves the 4f electron of trivalent Ce at the Fermi level, which can make an insulator a metal. A partly filled 4f shell has several states in r²SCAN, and a calculation can end in one that is up to 0.1 eV per atom above the lowest.", "In our tests on intermetallic compounds and pnictides of trivalent Ce, HSE06 closed so narrow a gap in about half, and widened it in most others. So the gap in r²SCAN can be too wide as well as too narrow, and the crystal may be a metal.", "r²SCAN can choose the wrong magnetic order, or give one to a crystal that really has none."], "caution": "The crystal's structure or ground state is in some doubt; see the notes after the results.", "structure": {"cell": {"a": 8.09}, "sites": [["Ce", "2a", 0, 0, 0], ["Os", "8c", 0.25, 0.25, 0.25], ["P", "24g", 0, 0.1432, 0.3557]], "relaxed_in": "r²SCAN", "starting_structure": "a calculated one from the Materials Project"}, "values": {"gap_slope_with_pressure_meV_per_GPa": 20.3, "gap_slope_with_log_volume_eV": -3.81, "least_direct_gap_slope_with_log_volume_eV": -2.52, "log_moment_slope_with_log_volume": null, "hydrostatic_bulk_modulus_GPa": 188}, "measured": ["Measured: bulk modulus 150 GPa (filled skutterudite, LaFe4P12 type, x-ray diffraction)."], "ground_state": {"method": "r²SCAN", "program": "dft", "energy_above_hull_meV_per_atom": 0, "band_gap_eV": 0.2, "band_gap_with_spin_orbit_eV": 0.15, "magnetic_order": "antiferromagnetic"}, "notes_on_the_results": {"notes": ["With 1% less and more volume (steps of 0.01 in ln V), and the shape and atoms relaxed, in the same magnetic order, the pressure changes by +1.93 and −1.84 GPa, which is a bulk modulus of 188 GPa.", "The r²SCAN gap changes by +38 meV when squeezed and by −38 meV when stretched, so dE/d ln V is −3.81 eV and dE/dP is 20.3 meV per GPa.", "The least direct gap changes by +25 meV when squeezed and by −25 meV when stretched, so its dE/d ln V is −2.52 eV and its dE/dP is 13.4 meV per GPa.", "The moments are too weak for a slope, at 0.047 μB per atom. From the squeezed cell to the stretched one, the integral of the spin density's size is 0.046, 0.047 and 0.049 μB per atom.", "The remaining notes are on the crystal's structure and ground state.", "The ground state's band edges weren't searched for again with spin–orbit coupling, so its gap with that may be too wide."]}, "run_times": {"this_property": ["r²SCAN relaxation in a fixed cell, 3 runs (34 atoms, 5×5×5 k-mesh, spin-polarised): from 39 s (1 step) to 73 s (3 steps) on 16 vCPUs (AMD EPYC), summing to 2.9 min.", "r²SCAN single point with band energies, 3 runs (34 atoms, 5×5×5 k-mesh, bands at 32 k-points, spin-polarised): 44 to 67 s each on 16 vCPUs (AMD EPYC), summing to 2.6 min.", "Together these used 89 vCPU-minutes."]}}